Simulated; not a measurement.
{"formula": "BiInS", "space_group": "C2/m", "property": "effective masses", "method": {"name": "HSE06 with spin–orbit coupling and without phonons, as the bare bands' conductivity masses, averaged over each edge's carriers at 300 K", "program": "dft"}, "notes": ["Coordinates of k are in the reciprocal axes of the conventional cell.", "The remaining notes are on the crystal's structure and ground state.", "The ground state's two gaps alone don't show whether spin–orbit coupling has inverted the bands.", "Without spin–orbit coupling, the gap in r²SCAN+rVV10 of a compound of Pb, Bi or Po can be far wider than the real one, as it is in PbTe and Bi₂Te₃.", "With spin–orbit coupling a gap in r²SCAN+rVV10 is usually too narrow, unless the bands are inverted, so it needn't be nearer the real one than the gap without."], "caution": "Some of these results are doubtful; see the notes after them.", "structure": {"cell": {"a": 12.484, "b": 4.084, "c": 7.803, "beta": 115.59}, "sites": [["Bi", "4i", 0.1512, 0, 0.4435], ["In", "4i", 0.1706, 0, 0.0924], ["S", "4i", 0.3873, 0, 0.1292]], "relaxed_in": "r²SCAN+rVV10", "starting_structure": "a calculated one from the Alexandria database"}, "values": {"electron_mass_mₑ": 0.14, "electron_mass_in_the_lightest_direction_mₑ": 0.1, "electron_mass_in_the_heaviest_direction_mₑ": 0.34, "electron_density_of_states_mass_mₑ": 0.23, "effective_density_of_conduction_states_at_300_K_per_cm3": 2.7e+18, "hole_mass_mₑ": 0.21, "hole_mass_in_the_lightest_direction_mₑ": 0.09, "hole_mass_in_the_heaviest_direction_mₑ": 3.6, "hole_density_of_states_mass_mₑ": 0.69, "effective_density_of_valence_states_at_300_K_per_cm3": 1.4e+19}, "ground_state": {"method": "r²SCAN+rVV10", "program": "dft", "energy_above_hull_meV_per_atom": 50, "magnetic_order": "none"}, "notes_on_the_results": {"notes": ["Electrons at 300 K, from the DFT code's levels in HSE06, with spin–orbit coupling. The sums are on a k-mesh of 40,320 points, which is filled where there are carriers. HSE06's levels were found at 75 distinct points, and give a gap of 0.41 eV. The electrons lie in two valleys near k = (0.59, 0, 0.13).", "Over all their valleys, the conductivity mass is 0.10 mₑ along b, 0.12 at 12° from the normal to the ab plane and 0.34 at 12° from a, with a harmonic mean of 0.14. Within the layers the mass runs from 0.10 mₑ along b to 0.15 along c, with a harmonic mean of 0.12. The density-of-states mass is 0.23 mₑ, and so the complexity factor is 2.1, which is that mass over the conductivity mass's harmonic mean in all three directions, both unrounded, to the power 3/2. Among the calculated states within 0.1 eV of the edge, the next band lies at least 0.84 eV higher at the same wavevector.", "The least direct gap is only 0.41 eV. Light masses often go nearly as that gap, and then share HSE06's error in it. Their mean at 300 K can be well above the mass at the edge itself.", "Holes at 300 K, from the DFT code's levels in HSE06, with spin–orbit coupling. The sums are on a k-mesh of 33,792 points, which is filled where there are carriers. HSE06's levels were found at 270 distinct points, and give a gap of 0.41 eV. The holes lie in two valleys near k = (0.56, 0, 0.15).", "Over all their valleys, the conductivity mass is 0.090 mₑ along b, 0.31 at 31° from the normal to the ab plane and 3.57 at 31° from a, with a harmonic mean of 0.21. Within the layers the mass runs from 0.090 mₑ along b to 0.85 along c, with a harmonic mean of 0.16. The density-of-states mass is 0.69 mₑ, and so the complexity factor is 6.2, which is that mass over the conductivity mass's harmonic mean in all three directions, both unrounded, to the power 3/2. Among the calculated states within 0.1 eV of the edge, the next band lies at least 0.68 eV lower at the same wavevector.", "The remaining notes are on the crystal's structure and ground state.", "The crystal lies 50 meV per atom above another structure of this formula, one built by analogy with a form of BiInTe, in space group Pnma."], "on_the_method": {"known_error": "We have no test on so narrow a gap, and in our tests on 15 crystals without moments and with gaps over 1 eV, HSE06's electron masses were typically 10% from the measured ones, while holes' are less sure."}}, "run_times": {"this_property": ["HSE06 single point with band energies (6 atoms, 108 k-points, bands at 4 k-points): 52 s on 16 vCPUs (AMD EPYC).", "r²SCAN single point with band energies, 2 runs (6 atoms, 36 k-points, bands at 76 k-points): 8 s each on 4 vCPUs (AMD EPYC).", "r²SCAN+SOC single point with band energies, 17 runs (6 atoms, 36 k-points): from 10 s (bands at 27 k-points) to 47 s (bands at 105 k-points) on 16 vCPUs, summing to 6.8 min.", "r²SCAN+SOC single point with band energies, 16 runs (6 atoms, 36 k-points): from 12 s (bands at 1 k-point) to 48 s (bands at 21 k-points) on 4 vCPUs, summing to 6.4 min.", "HSE06+SOC single point with band energies, 19 runs (6 atoms, 45 k-points): from 1.9 min (bands at 4 k-points) to 25 min (bands at 23 k-points) on 16 vCPUs, summing to 2.7 h.", "Together these used 46 vCPU-hours."]}}